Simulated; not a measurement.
{"material": "amorphous Si₁O₁.₄₅N₀.₃₆ on monolayer WS₂", "family": "amorphous insulators on monolayer channels", "design": {"channel": "WS2", "host": "Si", "guest": null, "share": 0.1, "nitrogen": 0.2}, "what": "one periodic stack of amorphous Si₁O₁.₄₅N₀.₃₆ and monolayer WS₂, with two interfaces", "formula": "W12H8N18O71S24Si47", "method": "A stack is periodic, with one perfect trigonal prismatic sheet of 12 formula units between the two faces of a film of the insulator. The film was melted and quenched alone by the learned potential PET-MAD, with every mass set to 25 u, and four hydrogens on each face, which extra anions balance (two H₂O in an oxide). Restraints kept it within 21 Å, the anions apart, and each hydrogen on an anion near its face. That potential, with D3's dispersion, laid the sheet on the film and set the stack's height. Then r²SCAN+rVV10 relaxed its atoms for up to about eight steps at Γ, and r²SCAN at one other k-point lined up the sheet and the film's middle by the potentials at their atoms. The insulator's edges are medians over 6 cells of the glass alone, which PET-MAD quenched and r²SCAN relaxed. They are from PBE0 with 1/ε∞ of exact exchange, in one snapshot of PET-MAD's zero-point and 300 K vibrations. The sheet is cut from the 2H crystal, as r²SCAN+rVV10 relaxes that. Its edges are the free sheet's in HSE06, each moved as spin–orbit coupling moves r²SCAN's. The code is our DFT code, but for the crystal, the spin–orbit shifts and the glass's ε∞, which are VASP's.", "check_against_measurements": {"summary": "This method failed its check, against 20 barriers for holes by photoemission on MoS₂ and WS₂ of one or more layers. A change of insulator was 1.31 eV off (root mean square), where 0.5 was allowed and predicting no change gives 1.28. The values were 1.0 eV off, and the worst, one each of TiO₂ and ZnO, 2.5 eV. Three changes of channel on silica were 0.95 eV off, against 0.57. Six conduction edges by internal photoemission were from 0.4 eV too low to 1.4 eV too high. These figures are from before hydrogen was tethered to the anions in the melt. The channel's gap, which the barrier for electrons subtracts, is unchecked, as are the density, the permittivity and the bonds.", "properties": {}}, "caveats": ["The barriers rest on the dipoles of the film's faces, which the potential and the assumed amount of hydrogen set, and the standard errors leave that out. The potential feels no long-range field, and nothing keeps a film unpolarised. So a stack's barriers are for the film's middle, between faces whose own can differ by 2 eV. An insulator that is grown on a sheet may meet it quite differently, and its screening of the sheet's gap isn't included.", "A stack has a gap if r²SCAN gives it over 0.3 eV at its one k-point. The others are averaged in, and the mean is unsound if they are the majority.", "By our own rule, a cell is partly crystallised if its cations' strongest Bragg peak is over half a perfect crystal's. Glassy ones have 0.15 to 0.4 of it, and some lie between.", "The hybrid's gaps of these glasses can miss those of real films by about 2 eV either way. Silica's is 9.9 eV against a measured 8.9 (Afanas'ev and Stesmans, 2000).", "The quick quench leaves defects in some films, such as molecules of water, or silicon with under four anions."], "against_photoemission": "This very pair wasn't compared. In the check's SiO₂ on monolayer WS₂, the barrier for holes is 0.97 eV above one group's measured value. In the check's SiO₂ on multilayer WS₂, the insulator's conduction edge over the channel's valence edge is 0.59 eV above one group's measured value, and the barrier for holes is 0.85 eV above one group's measured value. Nitrogen moves the valence edge, and this design may miss by another amount.", "this_stack": {"electron_barrier_ev": 3.404, "hole_barrier_ev": 1.901, "r2scan_gap_at_one_k_point_ev": 1.435}, "mean_of_all_stacks": {"electron_barrier_ev": 2.505, "hole_barrier_ev": 2.801, "percent_with_a_gap": 81.25}, "partly_crystallised": false, "strongest_bragg_peak_of_the_cations": 0.286, "closest_pair_across_without_hydrogen": {"atoms": "S–Si", "angstrom": 2.4}, "hydrogens_on_no_anion": 0, "oxygens_with_two_or_more_hydrogens": 0, "silicons_with_under_four_anions": 3, "quench_ps": 14.4, "structure_from_learned_potential": {"lattice_angstrom": [[10.97, 0.0, 0.0], [-5.485, 9.5, 0.0], [0.0, 0.0, 27.552]], "sites_fractional": [["W", 0.1799, 0.6882, 0.0487], ["S", 0.8502, 0.3602, 0.9935], ["S", 0.8474, 0.3553, 0.1063], ["W", 0.3481, 0.0236, 0.0482], ["S", 0.0135, 0.689, 0.9925], ["S", 0.0159, 0.6903, 0.1064], ["W", 0.1816, 0.189, 0.0492], ["S", 0.8487, 0.8554, 0.9923], ["S", 0.8475, 0.8564, 0.106], ["W", 0.3483, 0.5221, 0.0488], ["S", 0.0156, 0.1905, 0.9923], ["S", 0.0145, 0.1891, 0.1059], ["W", 0.5131, 0.8538, 0.0474], ["S", 0.1809, 0.5216, 0.9923], ["S", 0.1825, 0.5234, 0.1057], ["W", 0.5145, 0.3556, 0.0494], ["S", 0.1802, 0.0222, 0.9924], ["S", 0.1826, 0.0229, 0.1058], ["W", 0.6812, 0.6895, 0.049], ["S", 0.3483, 0.3546, 0.9926], ["S", 0.3479, 0.3565, 0.106], ["W", 0.8505, 0.0223, 0.0487], ["S", 0.5143, 0.6875, 0.9914], ["S", 0.5138, 0.6905, 0.105], ["W", 0.6819, 0.1917, 0.0486], ["S", 0.3457, 0.8551, 0.9917], ["S", 0.3477, 0.8566, 0.1034], ["W", 0.8482, 0.5239, 0.0501], ["S", 0.5153, 0.1902, 0.9919], ["S", 0.5147, 0.1883, 0.1055], ["W", 0.0144, 0.8556, 0.0494], ["S", 0.6818, 0.5222, 0.9928], ["S", 0.6802, 0.5232, 0.1063], ["W", 0.0148, 0.3563, 0.0495], ["S", 0.6844, 0.0238, 0.9931], ["S", 0.6803, 0.0218, 0.1042], ["O", 0.7975, 0.9293, 0.5177], ["O", 0.0926, 0.4206, 0.3208], ["O", 0.6644, 0.1744, 0.7192], ["N", 0.3038, 0.7541, 0.4987], ["Si", 0.0491, 0.7139, 0.6606], ["O", 0.6471, 0.3471, 0.6678], ["O", 0.3307, 0.8988, 0.7248], ["Si", 0.1853, 0.8966, 0.7386], ["O", 0.2109, 0.7914, 0.6422], ["O", 0.1252, 0.5006, 0.8653], ["Si", 0.6709, 0.7942, 0.5456], ["O", 0.3732, 0.1704, 0.3307], ["O", 0.8981, 0.725, 0.4365], ["Si", 0.2562, 0.4854, 0.5843], ["O", 0.5313, 0.987, 0.9028], ["Si", 0.0433, 0.4495, 0.6582], ["O", 0.8665, 0.9369, 0.3976], ["O", 0.9688, 0.5438, 0.658], ["O", 0.2406, 0.9578, 0.2658], ["O", 0.1911, 0.0356, 0.8809], ["Si", 0.7849, 0.162, 0.6862], ["N", 0.261, 0.3408, 0.601], ["N", 0.2258, 0.5512, 0.2512], ["Si", 0.9937, 0.0888, 0.42], ["O", 0.0272, 0.8378, 0.3539], ["Si", 0.3891, 0.0919, 0.2816], ["Si", 0.6661, 0.5017, 0.3637], ["O", 0.5239, 0.4763, 0.6401], ["O", 0.4917, 0.3939, 0.5467], ["Si", 0.4517, 0.9261, 0.8491], ["Si", 0.2661, 0.0514, 0.8288], ["Si", 0.6743, 0.4885, 0.6446], ["Si", 0.167, 0.1477, 0.6956], ["Si", 0.6733, 0.1557, 0.5186], ["O", 0.5392, 0.8147, 0.5608], ["Si", 0.1945, 0.4063, 0.8492], ["O", 0.7855, 0.2106, 0.9048], ["O", 0.024, 0.663, 0.8494], ["Si", 0.4203, 0.1, 0.5823], ["O", 0.7252, 0.2424, 0.4678], ["Si", 0.9692, 0.8684, 0.4049], ["Si", 0.8882, 0.9881, 0.7375], ["O", 0.7675, 0.6272, 0.6764], ["O", 0.1953, 0.6387, 0.7831], ["N", 0.5563, 0.9037, 0.811], ["Si", 0.7045, 0.9172, 0.8273], ["N", 0.7681, 0.954, 0.8833], ["O", 0.2077, 0.0293, 0.7078], ["O", 0.4084, 0.0444, 0.8339], ["O", 0.3675, 0.5738, 0.6361], ["Si", 0.0667, 0.5233, 0.274], ["N", 0.7575, 0.7719, 0.5961], ["Si", 0.4578, 0.493, 0.514], ["N", 0.9168, 0.3678, 0.399], ["O", 0.5089, 0.0476, 0.2824], ["O", 0.3871, 0.947, 0.5661], ["Si", 0.7664, 0.7709, 0.6601], ["Si", 0.1688, 0.2389, 0.7873], ["O", 0.3043, 0.7809, 0.8629], ["N", 0.5855, 0.2231, 0.5526], ["Si", 0.0452, 0.5251, 0.425], ["Si", 0.4614, 0.71, 0.6753], ["Si", 0.423, 0.3157, 0.2989], ["Si", 0.1624, 0.6514, 0.84], ["O", 0.4614, 0.586, 0.223], ["O", 0.7284, 0.4807, 0.4944], ["O", 0.2961, 0.351, 0.2922], ["N", 0.7506, 0.5144, 0.5885], ["O", 0.5684, 0.0001, 0.4998], ["Si", 0.9677, 0.2911, 0.3576], ["O", 0.2835, 0.1892, 0.8005], ["Si", 0.8784, 0.6239, 0.4827], ["N", 0.4458, 0.8404, 0.2093], ["O", 0.1558, 0.5037, 0.7012], ["Si", 0.1808, 0.3834, 0.2738], ["N", 0.2343, 0.4196, 0.7877], ["Si", 0.3608, 0.4055, 0.652], ["O", 0.4438, 0.6715, 0.4351], ["O", 0.0404, 0.2463, 0.2508], ["Si", 0.5948, 0.1839, 0.6676], ["Si", 0.1697, 0.1657, 0.5902], ["Si", 0.2469, 0.5492, 0.7506], ["O", 0.0953, 0.0973, 0.6416], ["O", 0.4028, 0.6502, 0.7285], ["N", 0.7353, 0.0763, 0.235], ["O", 0.6978, 0.1422, 0.6359], ["O", 0.9283, 0.728, 0.5282], ["O", 0.8127, 0.9114, 0.7881], ["O", 0.8193, 0.1719, 0.5411], ["O", 0.8891, 0.8838, 0.6956], ["O", 0.0508, 0.7565, 0.7169], ["N", 0.2981, 0.3122, 0.7005], ["O", 0.4419, 0.24, 0.2497], ["O", 0.6423, 0.6165, 0.3951], ["O", 0.0749, 0.6412, 0.3833], ["Si", 0.9051, 0.0956, 0.5219], ["Si", 0.5519, 0.6132, 0.4418], ["O", 0.9401, 0.2891, 0.6736], ["O", 0.9582, 0.1511, 0.4666], ["O", 0.0527, 0.6533, 0.2916], ["O", 0.1116, 0.4753, 0.6032], ["O", 0.5564, 0.4564, 0.3179], ["Si", 0.4055, 0.6907, 0.2417], ["Si", 0.6436, 0.4012, 0.5447], ["O", 0.7889, 0.0366, 0.7118], ["O", 0.9736, 0.5535, 0.4712], ["Si", 0.5588, 0.9513, 0.2535], ["O", 0.2838, 0.1194, 0.5726], ["N", 0.3188, 0.5193, 0.5264], ["Si", 0.3577, 0.9089, 0.6662], ["O", 0.4458, 0.4463, 0.457], ["O", 0.3219, 0.4409, 0.8868], ["N", 0.0537, 0.1276, 0.7442], ["O", 0.0937, 0.0173, 0.429], ["Si", 0.9905, 0.6774, 0.343], ["O", 0.0445, 0.21, 0.3781], ["O", 0.6219, 0.7549, 0.6782], ["O", 0.5153, 0.8025, 0.2845], ["O", 0.0447, 0.1295, 0.5518], ["O", 0.8232, 0.5856, 0.3388], ["Si", 0.6971, 0.0396, 0.9083], ["N", 0.6111, 0.6576, 0.5034], ["N", 0.4316, 0.0811, 0.6454], ["O", 0.8456, 0.1978, 0.3186], ["O", 0.097, 0.2331, 0.8431], ["Si", 0.4407, 0.8674, 0.5294], ["O", 0.9816, 0.7684, 0.6202], ["O", 0.1612, 0.9122, 0.7954], ["N", 0.6478, 0.3647, 0.3942], ["O", 0.9228, 0.3921, 0.2507], ["Si", 0.7522, 0.3248, 0.4192], ["Si", 0.3123, 0.6238, 0.4753], ["O", 0.1774, 0.5131, 0.4411], ["Si", 0.8562, 0.6945, 0.5812], ["Si", 0.8773, 0.2211, 0.2604], ["O", 0.4619, 0.8478, 0.6573], ["H", 0.7495, 0.0575, 0.1997], ["H", 0.1628, 0.9433, 0.2861], ["H", 0.5616, 0.6272, 0.2194], ["H", 0.4111, 0.8564, 0.1773], ["H", 0.0288, 0.7479, 0.8375], ["H", 0.362, 0.53, 0.9033], ["H", 0.136, 0.0821, 0.8832], ["H", 0.8804, 0.2489, 0.8931]]}, "structure_after_r2scan": {"lattice_angstrom": [[10.97, 0.0, 0.0], [-5.485, 9.5, 0.0], [0.0, 0.0, 27.552]], "sites_fractional": [["W", 0.195, 0.7133, 0.0476], ["S", 0.8651, 0.3847, 0.9916], ["S", 0.8625, 0.3806, 0.1052], ["W", 0.3634, 0.0488, 0.0471], ["S", 0.0289, 0.7141, 0.9908], ["S", 0.0303, 0.7147, 0.1052], ["W", 0.1965, 0.2145, 0.0482], ["S", 0.8645, 0.8803, 0.9905], ["S", 0.8629, 0.8808, 0.1048], ["W", 0.3633, 0.5472, 0.0477], ["S", 0.0314, 0.2156, 0.9906], ["S", 0.0293, 0.2137, 0.1051], ["W", 0.5276, 0.8787, 0.0465], ["S", 0.1959, 0.5467, 0.9908], ["S", 0.197, 0.5478, 0.105], ["W", 0.5298, 0.3807, 0.0481], ["S", 0.1957, 0.0481, 0.991], ["S", 0.1974, 0.0479, 0.1049], ["W", 0.6964, 0.7147, 0.0475], ["S", 0.3634, 0.3798, 0.9914], ["S", 0.3634, 0.3812, 0.1051], ["W", 0.8657, 0.0475, 0.0474], ["S", 0.529, 0.7123, 0.9898], ["S", 0.5296, 0.715, 0.1042], ["W", 0.6969, 0.2164, 0.0474], ["S", 0.3594, 0.8793, 0.9903], ["S", 0.3624, 0.8817, 0.1029], ["W", 0.8634, 0.5486, 0.0485], ["S", 0.5301, 0.2156, 0.9902], ["S", 0.53, 0.2138, 0.1047], ["W", 0.03, 0.8808, 0.0481], ["S", 0.6967, 0.5474, 0.991], ["S", 0.6958, 0.5484, 0.105], ["W", 0.0297, 0.3808, 0.0482], ["S", 0.6986, 0.048, 0.9914], ["S", 0.6956, 0.0464, 0.1032], ["O", 0.791, 0.9215, 0.5171], ["O", 0.0882, 0.4158, 0.3218], ["O", 0.6596, 0.1732, 0.7205], ["N", 0.2983, 0.7493, 0.4977], ["Si", 0.0434, 0.7071, 0.6598], ["O", 0.6612, 0.3375, 0.6598], ["O", 0.3252, 0.8886, 0.7243], ["Si", 0.1802, 0.8875, 0.7379], ["O", 0.2048, 0.7855, 0.6411], ["O", 0.1213, 0.4892, 0.8668], ["Si", 0.6645, 0.7869, 0.5454], ["O", 0.3667, 0.1623, 0.3305], ["O", 0.8946, 0.72, 0.436], ["Si", 0.2509, 0.475, 0.5852], ["O", 0.5339, 0.99, 0.9026], ["Si", 0.0362, 0.4419, 0.6598], ["O", 0.8613, 0.9321, 0.3976], ["O", 0.9628, 0.5372, 0.6563], ["O", 0.2435, 0.9513, 0.2629], ["O", 0.1906, 0.0268, 0.8798], ["Si", 0.7807, 0.1528, 0.6913], ["N", 0.2574, 0.331, 0.601], ["N", 0.2217, 0.5456, 0.2523], ["Si", 0.9883, 0.0835, 0.4203], ["O", 0.0203, 0.832, 0.3536], ["Si", 0.3872, 0.0872, 0.2814], ["Si", 0.661, 0.4946, 0.3647], ["O", 0.5174, 0.4553, 0.6424], ["O", 0.487, 0.386, 0.5465], ["Si", 0.4491, 0.9147, 0.8504], ["Si", 0.2652, 0.042, 0.8275], ["Si", 0.6729, 0.4795, 0.6436], ["Si", 0.1591, 0.1372, 0.6961], ["Si", 0.6687, 0.1481, 0.5189], ["O", 0.532, 0.8068, 0.56], ["Si", 0.1952, 0.3994, 0.8495], ["O", 0.7765, 0.2281, 0.9011], ["O", 0.0233, 0.6552, 0.8532], ["Si", 0.4166, 0.0935, 0.5825], ["O", 0.7234, 0.235, 0.4682], ["Si", 0.9647, 0.8639, 0.4047], ["Si", 0.8844, 0.9769, 0.7409], ["O", 0.7611, 0.6188, 0.6759], ["O", 0.195, 0.6347, 0.786], ["N", 0.5527, 0.884, 0.8145], ["Si", 0.7082, 0.9143, 0.8294], ["N", 0.7824, 0.9775, 0.883], ["O", 0.2023, 0.0191, 0.7064], ["O", 0.405, 0.0301, 0.8321], ["O", 0.3642, 0.5617, 0.6373], ["Si", 0.0618, 0.518, 0.2748], ["N", 0.7511, 0.767, 0.5963], ["Si", 0.4511, 0.4846, 0.5144], ["N", 0.9124, 0.3664, 0.3994], ["O", 0.5065, 0.0426, 0.2831], ["O", 0.3841, 0.9414, 0.5658], ["Si", 0.7594, 0.7632, 0.6604], ["Si", 0.1696, 0.231, 0.7878], ["O", 0.3032, 0.771, 0.867], ["N", 0.5821, 0.217, 0.5526], ["Si", 0.0431, 0.5226, 0.4256], ["Si", 0.4547, 0.6999, 0.6764], ["Si", 0.4184, 0.3094, 0.2996], ["Si", 0.1612, 0.6429, 0.8429], ["O", 0.4573, 0.5806, 0.2233], ["O", 0.7253, 0.4748, 0.4933], ["O", 0.2903, 0.3433, 0.2929], ["N", 0.7463, 0.5126, 0.5868], ["O", 0.564, 0.9934, 0.4992], ["Si", 0.9622, 0.2871, 0.3588], ["O", 0.2864, 0.182, 0.7996], ["Si", 0.8747, 0.6203, 0.4827], ["N", 0.4414, 0.8347, 0.21], ["O", 0.1483, 0.5038, 0.7029], ["Si", 0.1758, 0.3772, 0.2748], ["N", 0.2261, 0.4104, 0.7877], ["Si", 0.3548, 0.3939, 0.6528], ["O", 0.4398, 0.6657, 0.4357], ["O", 0.0355, 0.2396, 0.2522], ["Si", 0.5944, 0.173, 0.6668], ["Si", 0.1634, 0.1559, 0.5908], ["Si", 0.2409, 0.5429, 0.7519], ["O", 0.0866, 0.089, 0.642], ["O", 0.3967, 0.6414, 0.7296], ["N", 0.7321, 0.0697, 0.2359], ["O", 0.6935, 0.1162, 0.6401], ["O", 0.9233, 0.726, 0.5277], ["O", 0.811, 0.8951, 0.7914], ["O", 0.8139, 0.1633, 0.542], ["O", 0.8803, 0.8781, 0.6962], ["O", 0.0447, 0.7476, 0.7164], ["N", 0.286, 0.3031, 0.7015], ["O", 0.44, 0.2364, 0.2501], ["O", 0.6377, 0.6101, 0.3958], ["O", 0.0727, 0.6375, 0.3833], ["Si", 0.8993, 0.0873, 0.5223], ["Si", 0.5465, 0.6058, 0.4425], ["O", 0.9336, 0.2825, 0.6768], ["O", 0.9524, 0.145, 0.467], ["O", 0.0466, 0.6478, 0.2918], ["O", 0.1069, 0.4638, 0.6051], ["O", 0.5508, 0.45, 0.3188], ["Si", 0.4013, 0.6848, 0.2424], ["Si", 0.6401, 0.3958, 0.5439], ["O", 0.7847, 0.0346, 0.7221], ["O", 0.9719, 0.5516, 0.4715], ["Si", 0.5555, 0.945, 0.2543], ["O", 0.2779, 0.1095, 0.5737], ["N", 0.3134, 0.5129, 0.5272], ["Si", 0.3523, 0.9, 0.6656], ["O", 0.4391, 0.4389, 0.4572], ["O", 0.3299, 0.4441, 0.885], ["N", 0.0506, 0.1148, 0.7464], ["O", 0.0889, 0.0129, 0.4289], ["Si", 0.9855, 0.6721, 0.3437], ["O", 0.0392, 0.2053, 0.3786], ["O", 0.6152, 0.7454, 0.6795], ["O", 0.5129, 0.7962, 0.2849], ["O", 0.0393, 0.1197, 0.5517], ["O", 0.8182, 0.5775, 0.3397], ["Si", 0.7025, 0.0584, 0.9043], ["N", 0.6057, 0.649, 0.5038], ["N", 0.43, 0.0738, 0.6454], ["O", 0.8405, 0.1931, 0.3198], ["O", 0.1057, 0.2263, 0.8455], ["Si", 0.4354, 0.8612, 0.5287], ["O", 0.9751, 0.764, 0.6204], ["O", 0.1566, 0.903, 0.7947], ["N", 0.6401, 0.3556, 0.3944], ["O", 0.918, 0.3862, 0.2517], ["Si", 0.7474, 0.3213, 0.4207], ["Si", 0.3076, 0.6179, 0.4758], ["O", 0.1734, 0.5067, 0.4412], ["Si", 0.8513, 0.6919, 0.5807], ["Si", 0.8727, 0.2157, 0.2617], ["O", 0.4523, 0.8342, 0.6564], ["H", 0.75, 0.0477, 0.2017], ["H", 0.1572, 0.9449, 0.2738], ["H", 0.5573, 0.6175, 0.2232], ["H", 0.4028, 0.8527, 0.1794], ["H", 0.0253, 0.7376, 0.84], ["H", 0.3826, 0.542, 0.8939], ["H", 0.1376, 0.076, 0.881], ["H", 0.8721, 0.2813, 0.8895]]}, "definitions": "The barrier for holes is the channel's valence edge less the insulator's, and that for electrons is the insulator's conduction edge less the channel's. By our own rule, the glass's valence edge passes over one filled level for every 20 anions, which in oxides usually puts it 0.2 to 0.7 eV under the highest, and with nitrogen can put it further. Its conduction edge passes over up to as many empty levels that are spread over fewer than ten atoms.", "run_times": ["r²SCAN and HSE06 on the channel in our DFT code, 2 runs (3 to 12 atoms): 22 to 28 s each on 16 vCPUs (AMD EPYC, Intel Xeon).", "melt, quench and vibrations of the glass with PET-MAD, 6 runs (121 atoms): 1,526 to 1,768 s each on 4 vCPUs (Intel Xeon).", "r²SCAN relaxation of the glass in our DFT code, 6 runs (121 atoms): 119 to 493 s each on 16 vCPUs (AMD EPYC, Intel Xeon).", "levels of the glass in our DFT code, once with HSE06 and twice with dielectric-dependent PBE0, 6 runs (121 atoms): 172 to 542 s each on 16 vCPUs (AMD EPYC, Intel Xeon).", "melt and quench of the film with PET-MAD, 16 runs (144 atoms): 1,155 to 2,619 s each on 4 vCPUs (AMD EPYC, Intel Xeon).", "relaxation of the sheet on the film with PET-MAD and D3, 16 runs (180 atoms): 574 to 1,350 s each on 4 vCPUs (AMD EPYC).", "r²SCAN+rVV10 relaxation of the stack in our DFT code, 16 runs (180 atoms): 76 to 167 s each on 16 vCPUs (AMD EPYC)."]}